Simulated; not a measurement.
{"formula": "SrBi2O6", "space_group": "P-31m", "property": "relaxed structure and ground state", "method": {"name": "BEEF-vdW", "program": "VASP 6.6.1", "in_general": "The crystal is relaxed with density functional theory in VASP, a plane-wave PAW code, using BEEF-vdW, a nonlocal van der Waals functional that was trained on molecules, solids and surfaces, with spin. DFT starts from a learned potential's guess (PET-MAD or PET-OMat) where that lies near the starting structure, and from the starting structure too where the guess goes far. A few collinear magnetic orders are tried wherever a moment survives, and the relaxation keeps the starting symmetry unless such an order lowers it. All this is at 0 K, for perfectly ordered crystals, without zero-point energy, spin–orbit coupling or a Hubbard U. VASP gives the energies, forces and stresses, and our own optimiser moves the atoms and the cell, with the stress corrected for the finite cutoff."}, "values": {"volume_Å3_per_atom": 16.91, "density_g_per_cm3": 6.56, "formation_energy_eV_per_atom": -1.392, "band_gap_eV": 1.12, "least_direct_gap_eV": 1.4, "magnetic_order": "none"}, "structure": {"cell": {"a": 5.674, "c": 5.46}, "sites": [["Sr", "1a", 0, 0, 0], ["Bi", "2d", "1/3", "2/3", 0.5], ["O", "6k", 0.3705, 0, 0.2823]], "relaxed_in": "BEEF-vdW", "starting_structure": "a measured one from the Crystallography Open Database", "before_relaxation": {"space_group": "P-31m", "cell": {"a": 5.541, "c": 5.34}, "sites": [["Sr", "1a", 0, 0, 0], ["Bi", "2d", "1/3", "2/3", 0.5], ["O", "6k", 0.3722, 0, 0.2764]]}}, "measured": ["Measured at an unlisted temperature: a = 5.541 Å and c = 5.340 Å (Kumada et al., Journal of Asian Ceramic Societies 2, 150, 2014; COD 1544910). The relaxed volume is 7.2% larger. In the measured cell, the relaxed fractional coordinates put every atom within 0.04 Å of its measured place."], "notes_on_the_results": {"notes": ["Relaxed SrBi₂O₆: space group P-31m, 9 atoms in the primitive cell, 16.91 Å³ per atom, 6.56 g/cm³", "Neighbours: Sr has 6 O at 2.61 Å [SrO₆ octahedron]. Bi has 6 O at 2.15 Å [BiO₆ octahedron, angles 81 to 95°]. O has 2 Bi at 2.15 Å (99° apart) and 1 Sr at 2.61 Å. The shortest Bi–Bi distance is 3.28 Å.", "Formation energy: −1.392 eV per atom, from fcc Sr (space group Fm-3m), rhombohedral Bi (space group R-3m) and O₂ molecules.", "Magnetism: no moments survive from a start with parallel spins.", "Band gap (BEEF-vdW): 1.12 eV, indirect, from a point near k = (0.34, 0.33, 0.25) to Γ. The least direct gap is 1.40 eV, at Γ. Here k is in the reciprocal axes of the conventional cell."]}, "run_times": {"this_calculation": ["VASP, BEEF-vdW single point, 2 runs (9 atoms): 75 s (4×4×4 k-mesh, spin-polarised, light settings) and 84 s (150 k-points) on 16 vCPUs.", "The learned potential PET-OMat, finite-difference Hessian to precondition DFT's relaxation (9 atoms): 12 s on 4 vCPUs (AMD EPYC).", "VASP, BEEF-vdW relaxation (9 atoms, 4×4×4 k-mesh, 3 steps): 67 s on 16 vCPUs (Intel Xeon).", "VASP, BEEF-vdW single point with band energies (9 atoms, 80 k-points, bands at 81 k-points): 1.8 min on 16 vCPUs (Intel Xeon).", "Together these used 89 vCPU-minutes."]}}